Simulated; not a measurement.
{"material": "amorphous Hf₀.₆La₀.₄O₁.₈ on Ge", "family": "amorphous insulators on silicon, germanium and other cubic channels", "design": {"channel": "Ge", "host": "Hf", "guest": "La", "share": 0.4, "nitrogen": 0}, "what": "one periodic stack of amorphous Hf₀.₆La₀.₄O₁.₈ and Ge(001), with two interfaces", "formula": "Hf24La16Ge88O88", "method": "A stack is periodic, with two abrupt interfaces on Ge(001), and has no native oxide, interlayer, hydrogen or fixed charge. The insulator has just enough extra anions to take the electrons of the faces' cut bonds. The insulator was melted and quenched between the faces by the learned potential PET-MAD, with every mass set to 25 u, under restraints that keep the channel whole, its back bonds free of anions, the anions apart and the film unpolarised. Then r²SCAN relaxed it for up to about eight steps at one k-point, with the channel's inner planes held, and lined up the two sides by the potentials at their atoms. The insulator's edges are medians over 6 cells of the glass alone, which PET-MAD quenched and r²SCAN relaxed. They are from PBE0 with 1/ε∞ of exact exchange, in one snapshot of PET-MAD's zero-point and 300 K vibrations. The channel's edges are HSE06's at r²SCAN's lattice, with the valence edge raised as spin–orbit coupling raises r²SCAN's. The code is our DFT code, but for the channel's lattice and spin–orbit shift and the glass's ε∞, which are VASP's.", "check_against_measurements": {"summary": "This method failed its check, against internal photoemission from one group on 12 channels and photoemission from seven groups on silicon. Between channels, a change in the insulator's conduction edge over the channel's valence edge was 0.68 eV off (root mean square), where 0.5 was allowed and predicting no change gives 0.70. A change of insulator was 0.69 eV off for electrons, against 0.64, and 0.87 for holes, against 0.92. Without silica, both were about twice as far off as predicting no change. Against internal photoemission, the conduction edges of insulators other than silica lay 0.5 eV too low on silicon, on average, and 0.5 eV too high on germanium. Barriers for holes were 0.7 eV too high on average, and Al₂O₃'s and HfO₂'s on silicon 0.9 to 2.3 eV too high. Nine of the alloy channels weren't compared, SiGe among them. The channel's gap, which the barrier for electrons subtracts, is unchecked, as are the density, the permittivity and the bonds.", "properties": {}}, "caveats": ["The potential feels no long-range field, and it sets where the ions near the interface end up, and so the interface's dipole. Melting eight pairs again in r²SCAN moved their mean barriers by up to 0.7 eV, and the standard errors leave that out.", "A stack has a gap if r²SCAN gives it over 0.3 eV at its one k-point. The others are averaged in, and the mean is unsound if they are the majority.", "By our own rule, a cell is partly crystallised if its cations' strongest Bragg peak is over half a perfect crystal's. Glassy ones have 0.15 to 0.4 of it, and some lie between.", "The hybrid's gaps of these glasses can miss those of real films by about 2 eV either way. Silica's is 9.9 eV against a measured 8.9 (Afanas'ev and Stesmans, 2000)."], "against_photoemission": "This very pair wasn't compared. In the check's Hf₂La₂O₇ on Ge, the insulator's conduction edge over the channel's valence edge is 0.71 eV above one group's measured value, and the barrier for holes is 0.65 eV below what follows from that group's gap of the insulator. This design may miss by another amount.", "this_stack": {"electron_barrier_ev": 2.583, "hole_barrier_ev": 2.634, "r2scan_gap_at_one_k_point_ev": 0.886}, "mean_of_all_stacks": {"electron_barrier_ev": 2.794, "hole_barrier_ev": 2.423, "percent_with_a_gap": 70.0}, "partly_crystallised": false, "strongest_bragg_peak_of_the_cations": 0.278, "mean_atom_of_the_channel_faces": {"bonds_to_insulator_anions": 2.125, "bonds_to_insulator_cations": 0.0, "bonds_along_the_face": 0.0, "share_with_under_four_bonds": 0.0}, "largest_force_left_ev_angstrom": 0.053, "quench_ps": 13.8, "structure_from_learned_potential": {"lattice_angstrom": [[11.361, 0.0, 0.0], [0.0, 11.361, 0.0], [0.0, 0.0, 30.907]], "sites_fractional": [["Ge", 0.9979, 0.9775, 0.4706], ["Ge", 0.264, 0.2846, 0.4559], ["Ge", 0.0326, 0.5179, 0.4556], ["Ge", 0.2917, 0.7609, 0.464], ["Ge", 0.5101, 0.0112, 0.4686], ["Ge", 0.7579, 0.2232, 0.4636], ["Ge", 0.4827, 0.4873, 0.4577], ["Ge", 0.7776, 0.7847, 0.4546], ["Ge", 0.1249, 0.3792, 0.4069], ["Ge", 0.3862, 0.1338, 0.4178], ["Ge", 0.1391, 0.8724, 0.4216], ["Ge", 0.3878, 0.6332, 0.4109], ["Ge", 0.6328, 0.366, 0.4189], ["Ge", 0.8953, 0.1182, 0.4171], ["Ge", 0.6275, 0.8914, 0.4146], ["Ge", 0.8817, 0.6302, 0.4147], ["Ge", 0.0003, 0.2474, 0.3671], ["Ge", 0.2533, 0.0048, 0.3724], ["Ge", 0.0092, 0.7548, 0.3699], ["Ge", 0.2572, 0.5073, 0.3664], ["Ge", 0.5068, 0.2528, 0.3688], ["Ge", 0.7574, 0.0077, 0.3688], ["Ge", 0.5106, 0.7591, 0.3675], ["Ge", 0.7507, 0.5006, 0.3711], ["Ge", 0.125, 0.125, 0.3216], ["Ge", 0.375, 0.375, 0.3216], ["Ge", 0.125, 0.625, 0.3216], ["Ge", 0.375, 0.875, 0.3216], ["Ge", 0.625, 0.125, 0.3216], ["Ge", 0.875, 0.375, 0.3216], ["Ge", 0.625, 0.625, 0.3216], ["Ge", 0.875, 0.875, 0.3216], ["Ge", 0.0, 0.0, 0.2757], ["Ge", 0.25, 0.25, 0.2757], ["Ge", 0.0, 0.5, 0.2757], ["Ge", 0.25, 0.75, 0.2757], ["Ge", 0.5, 0.0, 0.2757], ["Ge", 0.75, 0.25, 0.2757], ["Ge", 0.5, 0.5, 0.2757], ["Ge", 0.75, 0.75, 0.2757], ["Ge", 0.125, 0.375, 0.2297], ["Ge", 0.375, 0.125, 0.2297], ["Ge", 0.125, 0.875, 0.2297], ["Ge", 0.375, 0.625, 0.2297], ["Ge", 0.625, 0.375, 0.2297], ["Ge", 0.875, 0.125, 0.2297], ["Ge", 0.625, 0.875, 0.2297], ["Ge", 0.875, 0.625, 0.2297], ["Ge", 0.0, 0.25, 0.1838], ["Ge", 0.25, 0.0, 0.1838], ["Ge", 0.0, 0.75, 0.1838], ["Ge", 0.25, 0.5, 0.1838], ["Ge", 0.5, 0.25, 0.1838], ["Ge", 0.75, 0.0, 0.1838], ["Ge", 0.5, 0.75, 0.1838], ["Ge", 0.75, 0.5, 0.1838], ["Ge", 0.125, 0.125, 0.1378], ["Ge", 0.375, 0.375, 0.1378], ["Ge", 0.125, 0.625, 0.1378], ["Ge", 0.375, 0.875, 0.1378], ["Ge", 0.625, 0.125, 0.1378], ["Ge", 0.875, 0.375, 0.1378], ["Ge", 0.625, 0.625, 0.1378], ["Ge", 0.875, 0.875, 0.1378], ["Ge", 0.0109, 0.9893, 0.0897], ["Ge", 0.2488, 0.2477, 0.0893], ["Ge", 0.0041, 0.4974, 0.0877], ["Ge", 0.244, 0.7512, 0.0904], ["Ge", 0.5043, 0.0009, 0.0909], ["Ge", 0.7546, 0.241, 0.0933], ["Ge", 0.5025, 0.4994, 0.0938], ["Ge", 0.7534, 0.7447, 0.0901], ["Ge", 0.1294, 0.3703, 0.0384], ["Ge", 0.3727, 0.1179, 0.0441], ["Ge", 0.1302, 0.8685, 0.0361], ["Ge", 0.3696, 0.6177, 0.0498], ["Ge", 0.6305, 0.3718, 0.0518], ["Ge", 0.8763, 0.1083, 0.0479], ["Ge", 0.6367, 0.8791, 0.0453], ["Ge", 0.8743, 0.6188, 0.0404], ["Ge", 0.9793, 0.2418, 0.0011], ["Ge", 0.2821, 0.9815, 0.9888], ["Ge", 0.9878, 0.7462, 0.9903], ["Ge", 0.2917, 0.4754, 0.9962], ["Ge", 0.4989, 0.259, 0.0067], ["Ge", 0.7876, 0.9707, 0.9931], ["Ge", 0.4806, 0.7663, 0.0113], ["Ge", 0.7615, 0.463, 0.9995], ["O", 0.898, 0.7876, 0.831], ["Hf", 0.0626, 0.1995, 0.8962], ["O", 0.0816, 0.6534, 0.642], ["La", 0.5072, 0.4844, 0.7204], ["La", 0.7328, 0.6219, 0.8345], ["Hf", 0.9831, 0.9618, 0.6866], ["Hf", 0.5409, 0.4478, 0.5643], ["O", 0.5681, 0.191, 0.7058], ["O", 0.3459, 0.2637, 0.6012], ["O", 0.1516, 0.613, 0.4696], ["La", 0.0451, 0.636, 0.8027], ["O", 0.73, 0.3824, 0.854], ["O", 0.1589, 0.3726, 0.663], ["O", 0.7109, 0.9418, 0.8582], ["O", 0.1605, 0.4523, 0.5777], ["Hf", 0.2384, 0.7517, 0.6482], ["Hf", 0.1192, 0.9845, 0.5818], ["La", 0.573, 0.868, 0.9148], ["O", 0.9448, 0.5176, 0.8482], ["O", 0.6584, 0.4614, 0.7766], ["O", 0.8528, 0.3329, 0.9855], ["O", 0.005, 0.1499, 0.9556], ["O", 0.5148, 0.676, 0.7056], ["La", 0.0665, 0.1195, 0.7832], ["O", 0.9978, 0.9072, 0.6234], ["O", 0.3968, 0.8794, 0.4799], ["O", 0.896, 0.7338, 0.5674], ["O", 0.4961, 0.5544, 0.8374], ["O", 0.0537, 0.4446, 0.5064], ["O", 0.2874, 0.5426, 0.9452], ["Hf", 0.9321, 0.732, 0.6311], ["O", 0.1394, 0.4649, 0.758], ["O", 0.8844, 0.1691, 0.8635], ["Hf", 0.5992, 0.0284, 0.8213], ["Hf", 0.2295, 0.526, 0.5235], ["O", 0.617, 0.3224, 0.6098], ["O", 0.5919, 0.0809, 0.6286], ["O", 0.5511, 0.6995, 0.9679], ["O", 0.9082, 0.7978, 0.69], ["O", 0.1952, 0.3026, 0.914], ["O", 0.485, 0.0311, 0.877], ["Hf", 0.4882, 0.221, 0.6503], ["La", 0.8174, 0.8274, 0.7579], ["O", 0.4617, 0.9419, 0.7988], ["Hf", 0.5782, 0.7169, 0.6458], ["O", 0.2062, 0.8268, 0.5912], ["O", 0.3404, 0.1449, 0.6773], ["O", 0.5099, 0.2818, 0.537], ["Hf", 0.8197, 0.4578, 0.7394], ["La", 0.0081, 0.3089, 0.563], ["Hf", 0.9, 0.3457, 0.8389], ["O", 0.6423, 0.7495, 0.7839], ["O", 0.8907, 0.8619, 0.9687], ["O", 0.4756, 0.9684, 0.7123], ["O", 0.334, 0.4223, 0.4792], ["O", 0.4898, 0.0436, 0.5277], ["O", 0.647, 0.6965, 0.8921], ["O", 0.653, 0.8424, 0.6867], ["O", 0.5383, 0.5316, 0.507], ["La", 0.2914, 0.9523, 0.8544], ["La", 0.6672, 0.1584, 0.5593], ["O", 0.1957, 0.8826, 0.6876], ["O", 0.8243, 0.0264, 0.692], ["Hf", 0.5199, 0.8244, 0.7463], ["O", 0.0426, 0.0162, 0.5246], ["O", 0.7722, 0.6409, 0.6318], ["O", 0.2669, 0.0374, 0.9362], ["La", 0.8976, 0.9369, 0.8826], ["O", 0.6526, 0.1132, 0.4803], ["Hf", 0.1971, 0.8422, 0.7529], ["La", 0.5117, 0.5497, 0.9186], ["La", 0.7318, 0.2601, 0.9205], ["Hf", 0.2381, 0.3573, 0.7994], ["O", 0.1069, 0.1369, 0.616], ["O", 0.5717, 0.1987, 0.8093], ["O", 0.0248, 0.9172, 0.7522], ["O", 0.6111, 0.7814, 0.5832], ["O", 0.4011, 0.8766, 0.9795], ["O", 0.7054, 0.7159, 0.497], ["La", 0.4093, 0.8503, 0.5592], ["La", 0.3997, 0.1312, 0.7547], ["O", 0.4052, 0.3693, 0.9804], ["O", 0.3011, 0.6945, 0.5181], ["O", 0.8567, 0.6118, 0.7664], ["O", 0.8887, 0.3291, 0.7741], ["O", 0.6692, 0.9859, 0.7608], ["O", 0.8198, 0.2492, 0.5162], ["Hf", 0.1782, 0.2014, 0.6745], ["O", 0.3719, 0.506, 0.5692], ["O", 0.7154, 0.5033, 0.5626], ["O", 0.419, 0.379, 0.6668], ["O", 0.4113, 0.7708, 0.6314], ["O", 0.8742, 0.8862, 0.4815], ["O", 0.055, 0.1166, 0.7057], ["O", 0.8734, 0.3535, 0.6093], ["O", 0.1937, 0.7782, 0.8183], ["Hf", 0.3542, 0.6616, 0.8262], ["O", 0.2343, 0.5281, 0.8377], ["O", 0.2772, 0.5768, 0.6659], ["O", 0.5605, 0.1978, 0.9599], ["O", 0.5192, 0.3526, 0.8861], ["O", 0.9604, 0.3479, 0.9047], ["O", 0.6997, 0.4354, 0.6915], ["O", 0.2151, 0.2395, 0.7475], ["Hf", 0.6445, 0.0234, 0.6927], ["O", 0.9392, 0.4932, 0.6923], ["La", 0.1054, 0.4977, 0.9069], ["Hf", 0.108, 0.5291, 0.699], ["Hf", 0.3615, 0.1762, 0.5463], ["O", 0.0828, 0.2932, 0.8309], ["O", 0.3649, 0.744, 0.7662], ["Hf", 0.5598, 0.373, 0.8225], ["O", 0.0881, 0.0423, 0.8625], ["O", 0.0329, 0.6657, 0.9457], ["O", 0.2887, 0.0284, 0.5682], ["O", 0.1256, 0.686, 0.7319], ["O", 0.2369, 0.0011, 0.7796], ["O", 0.2287, 0.2296, 0.5089], ["O", 0.6871, 0.4591, 0.9496], ["Hf", 0.2945, 0.4403, 0.6244], ["Hf", 0.7447, 0.4548, 0.6295], ["O", 0.392, 0.767, 0.8738], ["La", 0.3827, 0.2135, 0.9057], ["Hf", 0.7371, 0.6793, 0.5576], ["O", 0.3103, 0.2134, 0.8321], ["O", 0.4121, 0.3835, 0.7804], ["O", 0.7433, 0.0215, 0.9419], ["O", 0.5627, 0.5467, 0.6237]]}, "structure_after_r2scan": {"lattice_angstrom": [[11.361, 0.0, 0.0], [0.0, 11.361, 0.0], [0.0, 0.0, 30.907]], "sites_fractional": [["Ge", 0.9839, 0.9819, 0.4676], ["Ge", 0.2549, 0.2927, 0.4535], ["Ge", 0.0236, 0.5241, 0.4516], ["Ge", 0.2828, 0.7669, 0.4615], ["Ge", 0.4996, 0.0183, 0.4675], ["Ge", 0.7439, 0.2254, 0.4629], ["Ge", 0.4735, 0.4942, 0.4571], ["Ge", 0.7675, 0.786, 0.4524], ["Ge", 0.1171, 0.3836, 0.4048], ["Ge", 0.3788, 0.1397, 0.4174], ["Ge", 0.131, 0.8778, 0.4211], ["Ge", 0.3812, 0.6375, 0.4103], ["Ge", 0.6235, 0.3702, 0.4193], ["Ge", 0.8843, 0.124, 0.4165], ["Ge", 0.619, 0.8957, 0.4144], ["Ge", 0.8726, 0.6344, 0.4128], ["Ge", 0.9971, 0.2459, 0.3659], ["Ge", 0.2508, 0.0054, 0.3716], ["Ge", 0.0075, 0.755, 0.3691], ["Ge", 0.2564, 0.5072, 0.3655], ["Ge", 0.5046, 0.2526, 0.3681], ["Ge", 0.7538, 0.0065, 0.368], ["Ge", 0.5088, 0.7593, 0.3668], ["Ge", 0.7472, 0.4991, 0.3701], ["Ge", 0.125, 0.125, 0.3216], ["Ge", 0.375, 0.375, 0.3216], ["Ge", 0.125, 0.625, 0.3216], ["Ge", 0.375, 0.875, 0.3216], ["Ge", 0.625, 0.125, 0.3216], ["Ge", 0.875, 0.375, 0.3216], ["Ge", 0.625, 0.625, 0.3216], ["Ge", 0.875, 0.875, 0.3216], ["Ge", 0.0, 0.0, 0.2757], ["Ge", 0.25, 0.25, 0.2757], ["Ge", 0.0, 0.5, 0.2757], ["Ge", 0.25, 0.75, 0.2757], ["Ge", 0.5, 0.0, 0.2757], ["Ge", 0.75, 0.25, 0.2757], ["Ge", 0.5, 0.5, 0.2757], ["Ge", 0.75, 0.75, 0.2757], ["Ge", 0.125, 0.375, 0.2297], ["Ge", 0.375, 0.125, 0.2297], ["Ge", 0.125, 0.875, 0.2297], ["Ge", 0.375, 0.625, 0.2297], ["Ge", 0.625, 0.375, 0.2297], ["Ge", 0.875, 0.125, 0.2297], ["Ge", 0.625, 0.875, 0.2297], ["Ge", 0.875, 0.625, 0.2297], ["Ge", 0.0, 0.25, 0.1838], ["Ge", 0.25, 0.0, 0.1838], ["Ge", 0.0, 0.75, 0.1838], ["Ge", 0.25, 0.5, 0.1838], ["Ge", 0.5, 0.25, 0.1838], ["Ge", 0.75, 0.0, 0.1838], ["Ge", 0.5, 0.75, 0.1838], ["Ge", 0.75, 0.5, 0.1838], ["Ge", 0.125, 0.125, 0.1378], ["Ge", 0.375, 0.375, 0.1378], ["Ge", 0.125, 0.625, 0.1378], ["Ge", 0.375, 0.875, 0.1378], ["Ge", 0.625, 0.125, 0.1378], ["Ge", 0.875, 0.375, 0.1378], ["Ge", 0.625, 0.625, 0.1378], ["Ge", 0.875, 0.875, 0.1378], ["Ge", 0.0064, 0.9924, 0.09], ["Ge", 0.2447, 0.2503, 0.0896], ["Ge", 0.0006, 0.4985, 0.0882], ["Ge", 0.2421, 0.7521, 0.091], ["Ge", 0.5016, 0.0029, 0.0915], ["Ge", 0.7509, 0.2435, 0.0932], ["Ge", 0.4989, 0.5014, 0.0941], ["Ge", 0.7507, 0.7463, 0.0911], ["Ge", 0.1201, 0.3702, 0.0379], ["Ge", 0.3683, 0.1201, 0.0453], ["Ge", 0.1249, 0.8701, 0.0372], ["Ge", 0.3649, 0.6177, 0.0497], ["Ge", 0.6215, 0.3707, 0.0516], ["Ge", 0.8682, 0.1083, 0.0476], ["Ge", 0.6304, 0.8774, 0.0466], ["Ge", 0.8681, 0.619, 0.0415], ["Ge", 0.9644, 0.2445, 0.0002], ["Ge", 0.275, 0.9849, 0.9912], ["Ge", 0.9811, 0.7487, 0.993], ["Ge", 0.2807, 0.4772, 0.9965], ["Ge", 0.4884, 0.26, 0.0059], ["Ge", 0.7766, 0.9677, 0.994], ["Ge", 0.4749, 0.7672, 0.0121], ["Ge", 0.7497, 0.466, 0.0002], ["O", 0.8694, 0.7963, 0.8286], ["Hf", 0.036, 0.2083, 0.894], ["O", 0.0531, 0.6664, 0.6401], ["La", 0.4796, 0.4934, 0.7188], ["La", 0.7045, 0.6313, 0.832], ["Hf", 0.9493, 0.9762, 0.6831], ["Hf", 0.5188, 0.4543, 0.5639], ["O", 0.5361, 0.1995, 0.7043], ["O", 0.3286, 0.2762, 0.5969], ["O", 0.142, 0.6195, 0.4658], ["La", 0.0176, 0.6419, 0.8011], ["O", 0.704, 0.3939, 0.8525], ["O", 0.1303, 0.3846, 0.6598], ["O", 0.6844, 0.959, 0.8572], ["O", 0.1387, 0.4638, 0.5747], ["Hf", 0.2138, 0.7617, 0.6452], ["Hf", 0.098, 0.9975, 0.5793], ["La", 0.5483, 0.8796, 0.9144], ["O", 0.9182, 0.5273, 0.848], ["O", 0.6308, 0.4676, 0.775], ["O", 0.8395, 0.3374, 0.9858], ["O", 0.9825, 0.1566, 0.9536], ["O", 0.4869, 0.6848, 0.703], ["La", 0.0363, 0.1287, 0.7809], ["O", 0.9708, 0.9227, 0.6202], ["O", 0.3891, 0.8844, 0.4775], ["O", 0.8672, 0.7456, 0.5647], ["O", 0.468, 0.5609, 0.8369], ["O", 0.0414, 0.4515, 0.5024], ["O", 0.273, 0.5421, 0.9453], ["Hf", 0.9052, 0.7457, 0.6279], ["O", 0.1127, 0.4745, 0.755], ["O", 0.8576, 0.1813, 0.8623], ["Hf", 0.5695, 0.0372, 0.8194], ["Hf", 0.2139, 0.5338, 0.5206], ["O", 0.5928, 0.3302, 0.6098], ["O", 0.561, 0.0902, 0.6266], ["O", 0.5385, 0.7061, 0.9666], ["O", 0.8783, 0.8117, 0.6863], ["O", 0.1706, 0.307, 0.9134], ["O", 0.4569, 0.0392, 0.8751], ["Hf", 0.4581, 0.2297, 0.6484], ["La", 0.7884, 0.8359, 0.7545], ["O", 0.431, 0.9516, 0.7966], ["Hf", 0.5533, 0.7253, 0.6438], ["O", 0.1816, 0.8397, 0.589], ["O", 0.3084, 0.1552, 0.6744], ["O", 0.496, 0.2902, 0.534], ["Hf", 0.7909, 0.4645, 0.7375], ["La", 0.9876, 0.3198, 0.5613], ["Hf", 0.8744, 0.3576, 0.8375], ["O", 0.6119, 0.7596, 0.7819], ["O", 0.8837, 0.8632, 0.9719], ["O", 0.4451, 0.9763, 0.7102], ["O", 0.3239, 0.4298, 0.4767], ["O", 0.4742, 0.0511, 0.5261], ["O", 0.6192, 0.7086, 0.8894], ["O", 0.6249, 0.8521, 0.6847], ["O", 0.522, 0.541, 0.5069], ["La", 0.2632, 0.9589, 0.8519], ["La", 0.6511, 0.1703, 0.5605], ["O", 0.1746, 0.8882, 0.686], ["O", 0.792, 0.0394, 0.6883], ["Hf", 0.4888, 0.832, 0.7443], ["O", 0.0258, 0.0259, 0.5213], ["O", 0.7474, 0.6502, 0.6299], ["O", 0.257, 0.0403, 0.939], ["La", 0.8713, 0.9435, 0.8803], ["O", 0.6428, 0.1125, 0.4798], ["Hf", 0.1638, 0.8509, 0.7507], ["La", 0.4927, 0.5571, 0.9179], ["La", 0.7114, 0.2724, 0.9188], ["Hf", 0.2095, 0.3672, 0.7974], ["O", 0.0835, 0.1502, 0.6134], ["O", 0.5427, 0.2071, 0.8079], ["O", 0.9935, 0.9293, 0.7489], ["O", 0.5852, 0.7881, 0.5803], ["O", 0.3936, 0.8806, 0.9826], ["O", 0.6933, 0.7143, 0.4938], ["La", 0.3873, 0.8621, 0.5579], ["La", 0.3689, 0.1399, 0.7529], ["O", 0.391, 0.3689, 0.9811], ["O", 0.2857, 0.7032, 0.5158], ["O", 0.827, 0.6194, 0.7639], ["O", 0.8629, 0.339, 0.7728], ["O", 0.6406, 0.9958, 0.7588], ["O", 0.8056, 0.2546, 0.5149], ["Hf", 0.1477, 0.2148, 0.6738], ["O", 0.3502, 0.5157, 0.5675], ["O", 0.6931, 0.5083, 0.5623], ["O", 0.3894, 0.3877, 0.6656], ["O", 0.3864, 0.7782, 0.6289], ["O", 0.8667, 0.8841, 0.479], ["O", 0.0223, 0.1289, 0.7031], ["O", 0.8465, 0.3554, 0.607], ["O", 0.1651, 0.7861, 0.8159], ["Hf", 0.3261, 0.6694, 0.8248], ["O", 0.2055, 0.5354, 0.8365], ["O", 0.2484, 0.587, 0.6635], ["O", 0.5448, 0.2004, 0.958], ["O", 0.497, 0.3588, 0.8856], ["O", 0.9353, 0.357, 0.9036], ["O", 0.6711, 0.442, 0.69], ["O", 0.1845, 0.2496, 0.7453], ["Hf", 0.6127, 0.0331, 0.6911], ["O", 0.909, 0.4995, 0.6891], ["La", 0.0862, 0.5025, 0.9068], ["Hf", 0.0776, 0.54, 0.696], ["Hf", 0.3464, 0.1848, 0.5431], ["O", 0.0561, 0.3032, 0.8294], ["O", 0.3362, 0.7489, 0.7647], ["Hf", 0.532, 0.3814, 0.8214], ["O", 0.0598, 0.0488, 0.8617], ["O", 0.0249, 0.6675, 0.9485], ["O", 0.2671, 0.0411, 0.5652], ["O", 0.0896, 0.6955, 0.7302], ["O", 0.2049, 0.0093, 0.7773], ["O", 0.2148, 0.2393, 0.5059], ["O", 0.6728, 0.467, 0.9507], ["Hf", 0.2693, 0.4506, 0.6224], ["Hf", 0.7233, 0.4628, 0.6289], ["O", 0.362, 0.7744, 0.8723], ["La", 0.3598, 0.2189, 0.9046], ["Hf", 0.711, 0.6848, 0.5554], ["O", 0.281, 0.2212, 0.8306], ["O", 0.3838, 0.3916, 0.779], ["O", 0.7246, 0.0104, 0.9431], ["O", 0.5392, 0.5541, 0.6228]]}, "definitions": "The barrier for holes is the channel's valence edge less the insulator's, and that for electrons is the insulator's conduction edge less the channel's. By our own rule, the glass's valence edge passes over one filled level for every 20 anions, which in oxides usually puts it 0.2 to 0.7 eV under the highest, and with nitrogen can put it further. Its conduction edge passes over up to as many empty levels that are spread over fewer than ten atoms.", "run_times": ["r²SCAN and HSE06 on the channel's crystal in our DFT code (8 atoms): 44 s on 16 vCPUs (Intel Xeon).", "melt, quench and vibrations of the glass with PET-MAD, 6 runs (98 atoms): 1,473 to 1,861 s each on 4 vCPUs (AMD EPYC).", "r²SCAN relaxation of the glass in our DFT code, 6 runs (98 atoms): 194 to 507 s each on 16 vCPUs (AMD EPYC, Intel Xeon).", "levels of the glass in our DFT code, once with HSE06 and twice with dielectric-dependent PBE0, 6 runs (98 atoms): 481 to 1,260 s each on 16 vCPUs (AMD EPYC, Intel Xeon).", "melt and quench of the insulator on the channel with PET-MAD, 10 runs (216 atoms): 519 to 1,538 s each on 16 vCPUs (AMD EPYC, Intel Xeon).", "r²SCAN relaxation of the stack in our DFT code, 10 runs (216 atoms): 278 to 706 s each on 16 vCPUs (AMD EPYC, Intel Xeon)."]}